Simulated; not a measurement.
{"formula": "NdCu4Ag", "space_group": "F-43m", "property": "electric field gradients and quadrupole couplings", "method": {"name": "r²SCAN", "program": "our DFT code", "known_error": "In our tests on 74 crystals, 83 quadrupole couplings of various elements lay typically 10% from the measured ones, and within 25% four times in five, though small ones can be far off."}, "notes": ["The gradients are for atoms at rest. Vzz is the tensor's principal value of largest size. A coupling is the size of eQVzz/h, for the isotope's tabulated quadrupole moment Q (Stone, IAEA, INDC(NDS)-0833, 2021).", "In our tests on five metals of lanthanides with 4f in the core, each relaxed in both codes, our DFT code's and VASP's gradients at atoms other than the lanthanide and Pt differed by up to a quarter, and small ones and their asymmetries by more.", "Any hyperfine field from the 4f moments of Nd is left out.", "The remaining notes are on the crystal's structure and ground state.", "Nd is calculated as trivalent, with its 4f electrons held in the core, so their moment and levels are left out. Its PAW file is pslibrary's, regenerated with an added f projector that was set by agreement with VASP."], "values": {"sites": {"Nd": {"Vzz_1e21_V_per_m2": 0.0}, "Cu": {"Vzz_1e21_V_per_m2": -3.78, "asymmetry": 0.0, "Vzz_axis": "along ⟨111⟩", "isotope": "63Cu", "quadrupole_coupling_size_MHz": 20.1, "highest_NQR_line_MHz": 10.1}, "Ag": {"Vzz_1e21_V_per_m2": 0.0}}}, "structure": {"cell": {"a": 7.184}, "sites": [["Nd", "4a", 0, 0, 0], ["Cu", "16e", 0.6231, 0.6231, 0.6231], ["Ag", "4c", 0.25, 0.25, 0.25]], "relaxed_in": "r²SCAN", "starting_structure": "a calculated one from the Materials Project"}, "ground_state": {"method": "r²SCAN", "program": "our DFT code", "energy_above_hull_meV_per_atom": 0, "magnetic_order_without_4f_moments": "none"}, "notes_on_the_results": {"notes": ["Among the atoms of Cu, Vzz lies along 4 different directions.", "By Löwdin's projections, Cu's d orbitals hold 9.76 electrons, and dxy + dx²−y² − (dxz + dyz)/2 − dz² is 0.00, with z along the axis of Vzz. These counts move charge from anions to cations, so they compare only between sites with like neighbours, and to about 0.03 electron. A positive imbalance makes Vzz more positive, but uneven p orbitals, which aren't counted, often outweigh it."]}, "run_times": {"this_property": ["Our DFT code, r²SCAN single point with electric field gradients, 2 runs (6 atoms): 16 s (2,000 k-points) and 41 s (16×16×16 k-mesh) on 4 vCPUs (AMD EPYC).", "Our DFT code, r²SCAN single point (6 atoms, 1,024 k-points): 18 s on 4 vCPUs (AMD EPYC).", "Together these used 5.0 vCPU-minutes."]}}